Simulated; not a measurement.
{"formula": "Ag2AuZn6", "space_group": "C2/c", "property": "electric field gradients and quadrupole couplings", "method": {"name": "r²SCAN", "program": "dft", "known_error": "These runs use's own PAW data, which differ from the ground state's."}, "notes": ["The gradients are for atoms at rest. Vzz is the tensor's principal value of largest size. A coupling is the size of eQVzz/h, for the isotope's tabulated quadrupole moment Q (Stone, IAEA, INDC(NDS)-0833, 2021). A site's number counts its element's sites in the structure's order.", "Spin–orbit coupling is left out, which can move the gradients at and beside Au. In our tests it moved some heavy elements' by next to nothing, and Bi's in Bi₂Se₃ by over half."], "caution": "Some of these results are doubtful; see the notes after them.", "values": {"sites": {"Ag": {"Vzz_1e21_V_per_m2": -3.62, "asymmetry": 0.1}, "Au": {"Vzz_1e21_V_per_m2": -10.7, "asymmetry": 0.46, "Vzz_axis": "at 61° to its shortest bond (to Zn)", "isotope": "197Au", "quadrupole_coupling_size_MHz": 142, "highest_NQR_line_MHz": 73.2}, "Zn1": {"Vzz_1e21_V_per_m2": -2.0, "asymmetry": 0.46, "isotope": "67Zn", "quadrupole_coupling_size_MHz": 5.89, "highest_NQR_line_MHz": 1.7}, "Zn2": {"Vzz_1e21_V_per_m2": 1.65, "asymmetry": 0.47, "isotope": "67Zn", "quadrupole_coupling_size_MHz": 4.88, "highest_NQR_line_MHz": 1.41}, "Zn3": {"Vzz_1e21_V_per_m2": -1.57, "asymmetry": 0.3, "isotope": "67Zn", "quadrupole_coupling_size_MHz": 4.64, "highest_NQR_line_MHz": 1.37}}}, "structure": {"cell": {"a": 12.584, "b": 9.282, "c": 4.741, "beta": 97.59}, "sites": [["Ag", "8f", 0.1713, 0.1258, 0.0788], ["Au", "4e", 0, 0.3599, 0.25], ["Zn", "8f", 0.0567, 0.1207, 0.5365], ["Zn", "8f", 0.1078, 0.3801, 0.801], ["Zn", "8f", 0.2188, 0.3738, 0.3726]], "relaxed_in": "r²SCAN", "starting_structure": "a calculated one from the Alexandria database"}, "ground_state": {"method": "r²SCAN", "program": "dft", "energy_above_hull_meV_per_atom": 69, "magnetic_order": "none"}, "notes_on_the_results": {"notes": ["At Au, a coarser mesh of k-points changes the gradient by 6%.", "By Löwdin's projections in the DFT code, Au's d orbitals hold 9.76 electrons, and dxy + dx²−y² − (dxz + dyz)/2 − dz² is 0.00, with z along the axis of Vzz. These counts move charge from anions to cations, so they compare only between sites with like neighbours, and to about 0.03 electron. A positive imbalance makes Vzz more positive, but uneven p orbitals, which aren't counted, often outweigh it.", "The gradient at Au is less sure than the known error says. Those of linear gold(I) were 11 to 38% too small, and those of square-planar gold(III) up to 1.9 mm/s off, most of all where the measured one is near zero.", "At Ag, Zn1, Zn2 and Zn3, a coarser mesh of k-points may change the gradient by up to a quarter, or by 0.04 × 10²¹ V/m² where it is small."]}, "run_times": {"this_property": ["r²SCAN single point with electric field gradients (18 atoms, 704 k-points): 52 s on 16 vCPUs (Intel Xeon).", "r²SCAN single point with electric field gradients on a coarser k-mesh as a check (18 atoms, 384 k-points): 64 s on 4 vCPUs (Intel Xeon).", "r²SCAN single point (18 atoms, 320 k-points): 38 s on 16 vCPUs (Intel Xeon).", "Together these used 28 vCPU-minutes."]}}